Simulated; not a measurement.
{"material": "amorphous Zr₀.₆Hf₀.₄O₂ on GaAs", "family": "amorphous insulators on silicon, germanium and other cubic channels", "design": {"channel": "GaAs", "host": "Zr", "guest": "Hf", "share": 0.4, "nitrogen": 0}, "what": "one periodic stack of amorphous Zr₀.₆Hf₀.₄O₂ and GaAs(001), with two interfaces", "formula": "Ga48Hf17Zr25As40O96", "method": "A stack is periodic, with two abrupt interfaces on GaAs(001), and has no native oxide, interlayer, hydrogen or fixed charge. Both of the channel's faces end in Ga. The insulator has just enough extra anions to take the electrons of the faces' cut bonds. The insulator was melted and quenched between the faces by the learned potential PET-MAD, with every mass set to 25 u, under restraints that keep the channel whole, its back bonds free of anions, the anions apart and the film unpolarised. Then r²SCAN relaxed it for up to about eight steps at one k-point, with the channel's inner planes held, and lined up the two sides by the potentials at their atoms. The insulator's edges are medians over 6 cells of the glass alone, which PET-MAD quenched and r²SCAN relaxed. They are from PBE0 with 1/ε∞ of exact exchange, in one snapshot of PET-MAD's zero-point and 300 K vibrations. The channel's edges are HSE06's at r²SCAN's lattice, with the valence edge raised as spin–orbit coupling raises r²SCAN's. The code is our DFT code, but for the channel's lattice and spin–orbit shift and the glass's ε∞, which are VASP's.", "check_against_measurements": {"summary": "This method failed its check, against internal photoemission from one group on 12 channels and photoemission from seven groups on silicon. Between channels, a change in the insulator's conduction edge over the channel's valence edge was 0.68 eV off (root mean square), where 0.5 was allowed and predicting no change gives 0.70. A change of insulator was 0.69 eV off for electrons, against 0.64, and 0.87 for holes, against 0.92. Without silica, both were about twice as far off as predicting no change. Against internal photoemission, the conduction edges of insulators other than silica lay 0.5 eV too low on silicon, on average, and 0.5 eV too high on germanium. Barriers for holes were 0.7 eV too high on average, and Al₂O₃'s and HfO₂'s on silicon 0.9 to 2.3 eV too high. Nine of the alloy channels weren't compared, SiGe among them. The channel's gap, which the barrier for electrons subtracts, is unchecked, as are the density, the permittivity and the bonds.", "properties": {}}, "caveats": ["The potential feels no long-range field, and it sets where the ions near the interface end up, and so the interface's dipole. Melting eight pairs again in r²SCAN moved their mean barriers by up to 0.7 eV, and the standard errors leave that out.", "A stack has a gap if r²SCAN gives it over 0.3 eV at its one k-point. The others are averaged in, and the mean is unsound if they are the majority.", "By our own rule, a cell is partly crystallised if its cations' strongest Bragg peak is over half a perfect crystal's. Glassy ones have 0.15 to 0.4 of it, and some lie between.", "The hybrid's gaps of these glasses can miss those of real films by about 2 eV either way. Silica's is 9.9 eV against a measured 8.9 (Afanas'ev and Stesmans, 2000)."], "this_stack": {"electron_barrier_ev": 1.686, "hole_barrier_ev": 2.715, "r2scan_gap_at_one_k_point_ev": 1.785}, "mean_of_all_stacks": {"electron_barrier_ev": 1.685, "hole_barrier_ev": 2.717, "percent_with_a_gap": 100.0}, "partly_crystallised": false, "strongest_bragg_peak_of_the_cations": 0.213, "mean_atom_of_the_channel_faces": {"bonds_to_insulator_anions": 2.062, "bonds_to_insulator_cations": 0.0, "bonds_along_the_face": 0.0, "share_with_under_four_bonds": 0.0}, "largest_force_left_ev_angstrom": 0.391, "quench_ps": 13.8, "structure_from_learned_potential": {"lattice_angstrom": [[11.336, 0.0, 0.0], [0.0, 11.336, 0.0], [0.0, 0.0, 30.821]], "sites_fractional": [["Ga", 0.013, 0.036, 0.4625], ["Ga", 0.2361, 0.233, 0.4642], ["Ga", 0.0275, 0.5012, 0.4666], ["Ga", 0.2347, 0.7308, 0.4566], ["Ga", 0.5362, 0.0212, 0.4589], ["Ga", 0.7525, 0.24, 0.4557], ["Ga", 0.5382, 0.5241, 0.4642], ["Ga", 0.745, 0.7399, 0.456], ["As", 0.1312, 0.372, 0.4156], ["As", 0.3784, 0.1233, 0.4182], ["As", 0.1208, 0.8803, 0.4178], ["As", 0.3835, 0.6203, 0.4168], ["As", 0.6316, 0.3809, 0.4154], ["As", 0.8813, 0.126, 0.4108], ["As", 0.6293, 0.8752, 0.4116], ["As", 0.8843, 0.6152, 0.4174], ["Ga", 0.005, 0.2567, 0.3672], ["Ga", 0.2527, 0.9998, 0.3702], ["Ga", 0.9993, 0.7501, 0.3702], ["Ga", 0.2533, 0.4981, 0.369], ["Ga", 0.4979, 0.2515, 0.3702], ["Ga", 0.7518, 0.9984, 0.3663], ["Ga", 0.4991, 0.7517, 0.368], ["Ga", 0.7563, 0.5029, 0.3683], ["As", 0.125, 0.125, 0.3218], ["As", 0.375, 0.375, 0.3218], ["As", 0.125, 0.625, 0.3218], ["As", 0.375, 0.875, 0.3218], ["As", 0.625, 0.125, 0.3218], ["As", 0.875, 0.375, 0.3218], ["As", 0.625, 0.625, 0.3218], ["As", 0.875, 0.875, 0.3218], ["Ga", 0.0, 0.0, 0.2759], ["Ga", 0.25, 0.25, 0.2759], ["Ga", 0.0, 0.5, 0.2759], ["Ga", 0.25, 0.75, 0.2759], ["Ga", 0.5, 0.0, 0.2759], ["Ga", 0.75, 0.25, 0.2759], ["Ga", 0.5, 0.5, 0.2759], ["Ga", 0.75, 0.75, 0.2759], ["As", 0.125, 0.375, 0.2299], ["As", 0.375, 0.125, 0.2299], ["As", 0.125, 0.875, 0.2299], ["As", 0.375, 0.625, 0.2299], ["As", 0.625, 0.375, 0.2299], ["As", 0.875, 0.125, 0.2299], ["As", 0.625, 0.875, 0.2299], ["As", 0.875, 0.625, 0.2299], ["Ga", 0.0, 0.25, 0.1839], ["Ga", 0.25, 0.0, 0.1839], ["Ga", 0.0, 0.75, 0.1839], ["Ga", 0.25, 0.5, 0.1839], ["Ga", 0.5, 0.25, 0.1839], ["Ga", 0.75, 0.0, 0.1839], ["Ga", 0.5, 0.75, 0.1839], ["Ga", 0.75, 0.5, 0.1839], ["As", 0.125, 0.125, 0.1379], ["As", 0.375, 0.375, 0.1379], ["As", 0.125, 0.625, 0.1379], ["As", 0.375, 0.875, 0.1379], ["As", 0.625, 0.125, 0.1379], ["As", 0.875, 0.375, 0.1379], ["As", 0.625, 0.625, 0.1379], ["As", 0.875, 0.875, 0.1379], ["Ga", 0.0074, 0.9948, 0.0909], ["Ga", 0.2406, 0.2587, 0.0922], ["Ga", 0.0013, 0.4993, 0.0921], ["Ga", 0.2474, 0.7498, 0.0874], ["Ga", 0.501, 0.0, 0.0916], ["Ga", 0.7469, 0.2522, 0.0903], ["Ga", 0.4998, 0.4959, 0.0907], ["Ga", 0.7455, 0.758, 0.0922], ["As", 0.1372, 0.3977, 0.0455], ["As", 0.3666, 0.1242, 0.0498], ["As", 0.1214, 0.8758, 0.0355], ["As", 0.3771, 0.617, 0.0419], ["As", 0.6169, 0.3712, 0.0408], ["As", 0.8892, 0.1315, 0.0479], ["As", 0.6357, 0.8926, 0.0421], ["As", 0.8685, 0.6292, 0.0487], ["Ga", 0.0264, 0.2535, 0.0051], ["Ga", 0.2363, 0.0346, 0.9955], ["Ga", 0.9588, 0.7645, 0.9962], ["Ga", 0.3029, 0.4963, 0.9781], ["Ga", 0.4638, 0.2538, 0.9989], ["Ga", 0.792, 0.0136, 0.9942], ["Ga", 0.5296, 0.7325, 0.0054], ["Ga", 0.7416, 0.5138, 0.0011], ["O", 0.9619, 0.2601, 0.7597], ["O", 0.6905, 0.2225, 0.8734], ["O", 0.0595, 0.8401, 0.5586], ["O", 0.3228, 0.0164, 0.9446], ["O", 0.6351, 0.141, 0.4809], ["O", 0.308, 0.0992, 0.664], ["O", 0.4524, 0.2001, 0.7417], ["Hf", 0.6734, 0.1823, 0.5454], ["O", 0.4776, 0.6835, 0.7371], ["O", 0.5389, 0.4073, 0.7295], ["O", 0.8148, 0.8306, 0.4957], ["Zr", 0.0931, 0.3269, 0.8107], ["Hf", 0.8279, 0.9868, 0.6738], ["O", 0.17, 0.1611, 0.7218], ["O", 0.7499, 0.2998, 0.591], ["O", 0.4326, 0.9839, 0.6068], ["Hf", 0.3855, 0.6902, 0.8009], ["O", 0.9541, 0.0149, 0.5186], ["O", 0.5039, 0.6876, 0.8687], ["Zr", 0.7649, 0.1555, 0.8199], ["O", 0.2452, 0.5623, 0.6574], ["Zr", 0.8363, 0.9012, 0.5517], ["Zr", 0.1708, 0.6764, 0.5494], ["O", 0.7271, 0.5494, 0.6023], ["O", 0.8281, 0.4407, 0.958], ["O", 0.6642, 0.601, 0.6833], ["Zr", 0.3143, 0.9106, 0.6513], ["O", 0.9747, 0.1075, 0.6796], ["Hf", 0.0226, 0.0448, 0.8568], ["Zr", 0.3167, 0.0764, 0.7455], ["O", 0.4095, 0.9443, 0.7132], ["O", 0.8719, 0.4256, 0.8758], ["O", 0.3475, 0.3399, 0.968], ["O", 0.3083, 0.2725, 0.6003], ["O", 0.2653, 0.695, 0.852], ["O", 0.6438, 0.6403, 0.4882], ["Zr", 0.3982, 0.8819, 0.5488], ["Zr", 0.8086, 0.7948, 0.9078], ["Hf", 0.5463, 0.8272, 0.7108], ["Zr", 0.3818, 0.3863, 0.5552], ["Hf", 0.4974, 0.9835, 0.9378], ["O", 0.5125, 0.2354, 0.5643], ["O", 0.1306, 0.3355, 0.6587], ["O", 0.8518, 0.8751, 0.97], ["O", 0.0986, 0.1459, 0.8094], ["Hf", 0.6199, 0.2355, 0.7164], ["O", 0.673, 0.009, 0.8086], ["Zr", 0.9888, 0.4995, 0.9247], ["Zr", 0.872, 0.4044, 0.7406], ["O", 0.6506, 0.89, 0.9131], ["Hf", 0.106, 0.7677, 0.8719], ["O", 0.1525, 0.1692, 0.9807], ["O", 0.1247, 0.6266, 0.4865], ["O", 0.9111, 0.9294, 0.7266], ["O", 0.44, 0.7721, 0.6593], ["O", 0.5034, 0.4918, 0.6089], ["Zr", 0.4206, 0.3606, 0.7805], ["Zr", 0.5848, 0.5729, 0.9118], ["Hf", 0.9348, 0.3209, 0.5619], ["O", 0.7862, 0.1334, 0.9537], ["O", 0.9737, 0.4621, 0.7957], ["O", 0.4049, 0.5762, 0.9371], ["O", 0.4059, 0.8919, 0.8834], ["O", 0.7479, 0.8109, 0.8416], ["O", 0.5206, 0.4775, 0.522], ["Zr", 0.0199, 0.0886, 0.7471], ["O", 0.5119, 0.9414, 0.5087], ["Zr", 0.3734, 0.626, 0.6242], ["O", 0.1595, 0.4763, 0.9472], ["O", 0.4549, 0.8148, 0.9612], ["O", 0.7576, 0.526, 0.7773], ["Zr", 0.6629, 0.4058, 0.6334], ["O", 0.4867, 0.7202, 0.5713], ["Hf", 0.3017, 0.047, 0.8703], ["O", 0.1504, 0.9552, 0.7554], ["O", 0.2356, 0.7109, 0.7663], ["Zr", 0.6138, 0.6172, 0.5555], ["Zr", 0.1022, 0.7928, 0.7436], ["Hf", 0.8178, 0.8652, 0.7843], ["O", 0.2735, 0.005, 0.5405], ["O", 0.9723, 0.4976, 0.7032], ["O", 0.7445, 0.3601, 0.6908], ["O", 0.7401, 0.7572, 0.5783], ["O", 0.9535, 0.8793, 0.8814], ["O", 0.1658, 0.9279, 0.8513], ["Zr", 0.1102, 0.0327, 0.5545], ["Zr", 0.0526, 0.8121, 0.626], ["O", 0.4754, 0.8398, 0.7981], ["Zr", 0.1905, 0.2802, 0.9252], ["O", 0.9423, 0.6731, 0.9457], ["O", 0.9612, 0.7576, 0.7874], ["O", 0.5517, 0.2569, 0.6534], ["O", 0.7252, 0.2612, 0.7706], ["Hf", 0.5154, 0.2501, 0.8909], ["O", 0.4977, 0.2996, 0.8299], ["O", 0.8079, 0.2648, 0.5124], ["O", 0.9248, 0.7223, 0.6616], ["O", 0.1408, 0.1185, 0.896], ["O", 0.3083, 0.3266, 0.5041], ["O", 0.3359, 0.0736, 0.8081], ["O", 0.0734, 0.6407, 0.6027], ["O", 0.1834, 0.7646, 0.9272], ["O", 0.0032, 0.6175, 0.8684], ["O", 0.2918, 0.7715, 0.5113], ["Hf", 0.4301, 0.165, 0.6192], ["O", 0.113, 0.3651, 0.8731], ["O", 0.2908, 0.5469, 0.5668], ["O", 0.9968, 0.3029, 0.9451], ["O", 0.7029, 0.0891, 0.6974], ["O", 0.2704, 0.7807, 0.6004], ["O", 0.4698, 0.5328, 0.7954], ["O", 0.6895, 0.793, 0.7505], ["O", 0.6923, 0.8545, 0.667], ["Hf", 0.0736, 0.4959, 0.6501], ["O", 0.956, 0.4298, 0.6086], ["Zr", 0.8212, 0.2719, 0.9187], ["Hf", 0.7633, 0.7029, 0.6417], ["Hf", 0.1321, 0.1685, 0.6523], ["O", 0.9034, 0.9238, 0.618], ["O", 0.9037, 0.1775, 0.8677], ["O", 0.0464, 0.1887, 0.5851], ["Hf", 0.6056, 0.5626, 0.7435], ["Zr", 0.5753, 0.8942, 0.8467], ["O", 0.5274, 0.1594, 0.9547], ["O", 0.7487, 0.6275, 0.8888], ["O", 0.5083, 0.0658, 0.8777], ["O", 0.1602, 0.8196, 0.6805], ["O", 0.9994, 0.423, 0.5168], ["O", 0.149, 0.9885, 0.6205], ["O", 0.2465, 0.3651, 0.7855], ["O", 0.9026, 0.0286, 0.8018], ["O", 0.3343, 0.2242, 0.8895], ["Zr", 0.3534, 0.7331, 0.9111], ["O", 0.1256, 0.1337, 0.4891], ["Zr", 0.8634, 0.5564, 0.8341], ["O", 0.5873, 0.402, 0.9136], ["O", 0.7251, 0.0323, 0.5671], ["O", 0.6358, 0.6277, 0.9736]]}, "structure_after_r2scan": {"lattice_angstrom": [[11.336, 0.0, 0.0], [0.0, 11.336, 0.0], [0.0, 0.0, 30.821]], "sites_fractional": [["Ga", 0.0024, 0.0381, 0.4624], ["Ga", 0.2293, 0.2322, 0.4643], ["Ga", 0.0195, 0.502, 0.4671], ["Ga", 0.2268, 0.7346, 0.4584], ["Ga", 0.5297, 0.019, 0.4626], ["Ga", 0.7417, 0.2365, 0.459], ["Ga", 0.5336, 0.5282, 0.4662], ["Ga", 0.737, 0.7406, 0.4586], ["As", 0.126, 0.3728, 0.416], ["As", 0.3756, 0.1227, 0.4195], ["As", 0.1149, 0.8823, 0.4182], ["As", 0.3784, 0.6234, 0.4186], ["As", 0.6262, 0.3809, 0.4177], ["As", 0.8724, 0.13, 0.4113], ["As", 0.625, 0.8767, 0.4135], ["As", 0.8777, 0.6172, 0.4189], ["Ga", 0.0024, 0.2555, 0.3674], ["Ga", 0.2513, 0.9991, 0.3706], ["Ga", 0.9968, 0.7489, 0.3705], ["Ga", 0.2518, 0.4981, 0.3698], ["Ga", 0.4963, 0.2503, 0.3709], ["Ga", 0.7492, 0.9972, 0.3669], ["Ga", 0.4976, 0.7511, 0.3688], ["Ga", 0.7533, 0.5004, 0.3693], ["As", 0.125, 0.125, 0.3218], ["As", 0.375, 0.375, 0.3218], ["As", 0.125, 0.625, 0.3218], ["As", 0.375, 0.875, 0.3218], ["As", 0.625, 0.125, 0.3218], ["As", 0.875, 0.375, 0.3218], ["As", 0.625, 0.625, 0.3218], ["As", 0.875, 0.875, 0.3218], ["Ga", 0.0, 0.0, 0.2759], ["Ga", 0.25, 0.25, 0.2759], ["Ga", 0.0, 0.5, 0.2759], ["Ga", 0.25, 0.75, 0.2759], ["Ga", 0.5, 0.0, 0.2759], ["Ga", 0.75, 0.25, 0.2759], ["Ga", 0.5, 0.5, 0.2759], ["Ga", 0.75, 0.75, 0.2759], ["As", 0.125, 0.375, 0.2299], ["As", 0.375, 0.125, 0.2299], ["As", 0.125, 0.875, 0.2299], ["As", 0.375, 0.625, 0.2299], ["As", 0.625, 0.375, 0.2299], ["As", 0.875, 0.125, 0.2299], ["As", 0.625, 0.875, 0.2299], ["As", 0.875, 0.625, 0.2299], ["Ga", 0.0, 0.25, 0.1839], ["Ga", 0.25, 0.0, 0.1839], ["Ga", 0.0, 0.75, 0.1839], ["Ga", 0.25, 0.5, 0.1839], ["Ga", 0.5, 0.25, 0.1839], ["Ga", 0.75, 0.0, 0.1839], ["Ga", 0.5, 0.75, 0.1839], ["Ga", 0.75, 0.5, 0.1839], ["As", 0.125, 0.125, 0.1379], ["As", 0.375, 0.375, 0.1379], ["As", 0.125, 0.625, 0.1379], ["As", 0.375, 0.875, 0.1379], ["As", 0.625, 0.125, 0.1379], ["As", 0.875, 0.375, 0.1379], ["As", 0.625, 0.625, 0.1379], ["As", 0.875, 0.875, 0.1379], ["Ga", 0.0071, 0.9947, 0.0903], ["Ga", 0.2425, 0.2569, 0.0919], ["Ga", 0.0044, 0.4969, 0.0914], ["Ga", 0.2499, 0.7481, 0.087], ["Ga", 0.5039, 0.9965, 0.091], ["Ga", 0.749, 0.2499, 0.0899], ["Ga", 0.5018, 0.4943, 0.0904], ["Ga", 0.7503, 0.7552, 0.0911], ["As", 0.1388, 0.3935, 0.0439], ["As", 0.3695, 0.122, 0.05], ["As", 0.1228, 0.8746, 0.0356], ["As", 0.3803, 0.6143, 0.041], ["As", 0.621, 0.369, 0.0402], ["As", 0.8889, 0.1294, 0.0457], ["As", 0.6405, 0.8911, 0.0404], ["As", 0.8761, 0.6276, 0.0467], ["Ga", 0.0263, 0.2495, 0.0026], ["Ga", 0.2388, 0.0322, 0.9964], ["Ga", 0.9685, 0.7599, 0.9932], ["Ga", 0.3088, 0.4875, 0.9781], ["Ga", 0.4708, 0.2471, 0.9987], ["Ga", 0.7975, 0.009, 0.9904], ["Ga", 0.5378, 0.7261, 0.005], ["Ga", 0.7508, 0.5086, 0.0004], ["O", 0.9206, 0.2186, 0.7679], ["O", 0.6957, 0.2024, 0.8689], ["O", 0.0264, 0.8537, 0.5622], ["O", 0.3248, 0.0105, 0.9454], ["O", 0.633, 0.1325, 0.4861], ["O", 0.2825, 0.117, 0.6607], ["O", 0.4277, 0.2054, 0.7432], ["Hf", 0.6687, 0.1782, 0.5511], ["O", 0.4573, 0.6616, 0.7373], ["O", 0.5253, 0.4166, 0.7399], ["O", 0.8065, 0.8278, 0.4998], ["Zr", 0.0687, 0.2851, 0.8173], ["Hf", 0.7775, 0.9947, 0.669], ["O", 0.133, 0.1091, 0.7181], ["O", 0.7368, 0.3067, 0.5932], ["O", 0.413, 0.9895, 0.6112], ["Hf", 0.3406, 0.6846, 0.7976], ["O", 0.9369, 0.0224, 0.5178], ["O", 0.5202, 0.6825, 0.8726], ["Zr", 0.7631, 0.1399, 0.8138], ["O", 0.2235, 0.5658, 0.6579], ["Zr", 0.8353, 0.8957, 0.5551], ["Zr", 0.1593, 0.6715, 0.5506], ["O", 0.7224, 0.5597, 0.6026], ["O", 0.8377, 0.4411, 0.9564], ["O", 0.6702, 0.5873, 0.6817], ["Zr", 0.2913, 0.9286, 0.6573], ["O", 0.9318, 0.0983, 0.6776], ["Hf", 0.0198, 0.0228, 0.8546], ["Zr", 0.2865, 0.1018, 0.756], ["O", 0.3719, 0.9567, 0.7195], ["O", 0.8777, 0.4178, 0.874], ["O", 0.3528, 0.3308, 0.9687], ["O", 0.3013, 0.2916, 0.5993], ["O", 0.2571, 0.6962, 0.8559], ["O", 0.6334, 0.6456, 0.4911], ["Zr", 0.3804, 0.8887, 0.5532], ["Zr", 0.7991, 0.7899, 0.9061], ["Hf", 0.5057, 0.8254, 0.7208], ["Zr", 0.3738, 0.3925, 0.5535], ["Hf", 0.5025, 0.9748, 0.9386], ["O", 0.505, 0.2304, 0.5654], ["O", 0.1117, 0.3267, 0.6615], ["O", 0.8547, 0.8652, 0.9682], ["O", 0.0942, 0.1027, 0.802], ["Hf", 0.5895, 0.2431, 0.7164], ["O", 0.6559, 0.996, 0.8036], ["Zr", 0.9967, 0.4868, 0.9211], ["Zr", 0.8524, 0.3774, 0.7432], ["O", 0.6501, 0.8894, 0.9131], ["Hf", 0.1017, 0.7532, 0.8869], ["O", 0.1513, 0.1617, 0.9781], ["O", 0.1175, 0.627, 0.487], ["O", 0.836, 0.9398, 0.7267], ["O", 0.4098, 0.7815, 0.6666], ["O", 0.4961, 0.5122, 0.6112], ["Zr", 0.3981, 0.361, 0.7854], ["Zr", 0.5986, 0.5578, 0.9114], ["Hf", 0.9198, 0.3262, 0.5629], ["O", 0.8, 0.1256, 0.9481], ["O", 0.9703, 0.4287, 0.795], ["O", 0.4196, 0.5589, 0.937], ["O", 0.4068, 0.8807, 0.8844], ["O", 0.7302, 0.8065, 0.8417], ["O", 0.5138, 0.4834, 0.524], ["Zr", 0.9819, 0.0527, 0.7456], ["O", 0.4963, 0.9418, 0.5125], ["Zr", 0.356, 0.6364, 0.6274], ["O", 0.1686, 0.4653, 0.9448], ["O", 0.4594, 0.8072, 0.9616], ["O", 0.7531, 0.5067, 0.7777], ["Zr", 0.6533, 0.4199, 0.6355], ["O", 0.4661, 0.7293, 0.5757], ["Hf", 0.2983, 0.0363, 0.8757], ["O", 0.0656, 0.8985, 0.76], ["O", 0.1952, 0.6781, 0.7626], ["Zr", 0.599, 0.6281, 0.5596], ["Zr", 0.0557, 0.7442, 0.7353], ["Hf", 0.7938, 0.8427, 0.7827], ["O", 0.2579, 0.0146, 0.5446], ["O", 0.9575, 0.4718, 0.7069], ["O", 0.7261, 0.3566, 0.6928], ["O", 0.7198, 0.7649, 0.581], ["O", 0.9473, 0.8648, 0.8812], ["O", 0.1621, 0.9131, 0.863], ["Zr", 0.0922, 0.0387, 0.5542], ["Zr", 0.0447, 0.806, 0.629], ["O", 0.4576, 0.8264, 0.7934], ["Zr", 0.1954, 0.2751, 0.9247], ["O", 0.9743, 0.6757, 0.94], ["O", 0.9119, 0.7102, 0.7828], ["O", 0.5243, 0.2842, 0.6545], ["O", 0.6993, 0.2475, 0.7686], ["Hf", 0.5225, 0.237, 0.8898], ["O", 0.4914, 0.3045, 0.8321], ["O", 0.796, 0.2656, 0.5155], ["O", 0.9378, 0.7038, 0.6746], ["O", 0.1372, 0.123, 0.8892], ["O", 0.3009, 0.3303, 0.5031], ["O", 0.3318, 0.0509, 0.8127], ["O", 0.0506, 0.6412, 0.6013], ["O", 0.2046, 0.7484, 0.9367], ["O", 0.0174, 0.6032, 0.8646], ["O", 0.2721, 0.7802, 0.5141], ["Hf", 0.4123, 0.1781, 0.6206], ["O", 0.1159, 0.3614, 0.8722], ["O", 0.2793, 0.5511, 0.5677], ["O", 0.9983, 0.2967, 0.9423], ["O", 0.6467, 0.0923, 0.6899], ["O", 0.2451, 0.7821, 0.6024], ["O", 0.3906, 0.5246, 0.8058], ["O", 0.6611, 0.7545, 0.7532], ["O", 0.6654, 0.8417, 0.6729], ["Hf", 0.0558, 0.4883, 0.6535], ["O", 0.94, 0.4315, 0.6111], ["Zr", 0.8237, 0.2679, 0.9132], ["Hf", 0.7647, 0.7134, 0.6439], ["Hf", 0.098, 0.1585, 0.654], ["O", 0.8704, 0.876, 0.6275], ["O", 0.9188, 0.1807, 0.8587], ["O", 0.0275, 0.1901, 0.5861], ["Hf", 0.6137, 0.5715, 0.7411], ["Zr", 0.5608, 0.8834, 0.8445], ["O", 0.5341, 0.1496, 0.9552], ["O", 0.7622, 0.6193, 0.8868], ["O", 0.5069, 0.056, 0.8781], ["O", 0.1472, 0.8251, 0.6828], ["O", 0.988, 0.4279, 0.5183], ["O", 0.123, 0.9895, 0.6226], ["O", 0.2294, 0.2868, 0.785], ["O", 0.886, 0.9968, 0.8064], ["O", 0.3398, 0.2147, 0.8918], ["Zr", 0.3656, 0.7178, 0.912], ["O", 0.1162, 0.1344, 0.4891], ["Zr", 0.8763, 0.5501, 0.8293], ["O", 0.6113, 0.3829, 0.913], ["O", 0.7369, 0.0392, 0.5804], ["O", 0.6464, 0.6241, 0.9717]]}, "definitions": "The barrier for holes is the channel's valence edge less the insulator's, and that for electrons is the insulator's conduction edge less the channel's. By our own rule, the glass's valence edge passes over one filled level for every 20 anions, which in oxides usually puts it 0.2 to 0.7 eV under the highest, and with nitrogen can put it further. Its conduction edge passes over up to as many empty levels that are spread over fewer than ten atoms.", "run_times": ["r²SCAN and HSE06 on the channel's crystal in our DFT code (8 atoms): 46 s on 16 vCPUs (Intel Xeon).", "melt, quench and vibrations of the glass with PET-MAD, 6 runs (99 atoms): 1,718 to 1,877 s each on 4 vCPUs (AMD EPYC).", "r²SCAN relaxation of the glass in our DFT code, 6 runs (99 atoms): 141 to 843 s each on 16 vCPUs (AMD EPYC, Intel Xeon).", "levels of the glass in our DFT code, once with HSE06 and twice with dielectric-dependent PBE0, 6 runs (99 atoms): 269 to 452 s each on 16 vCPUs (AMD EPYC).", "melt and quench of the insulator on the channel with PET-MAD, 10 runs (226 atoms): 507 to 1,978 s each on 16 vCPUs (AMD EPYC, Intel Xeon).", "r²SCAN relaxation of the stack in our DFT code, 10 runs (226 atoms): 268 to 491 s each on 16 vCPUs (AMD EPYC, Intel Xeon)."]}